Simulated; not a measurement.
{"formula": "Sc2Cr4Fe3C3", "space_group": "C2/c", "property": "orbital make-up of the electronic states", "method": {"name": "r²SCAN, with Löwdin's projections of the states", "program": "our DFT code", "known_error": "In our tests on 61 crystals, our DFT code and VASP agreed within 0.05 eV on a centre and 1 point on a share nine times in ten, but another choice of orbitals often changes a share by 10 to 60% of itself, and typically moves a centre by 0.1 eV, or by 0.3 for an early metal's d and 0.7 for a metal's p."}, "notes": ["Our DFT code projects the states on free atoms' orbitals, made orthogonal by Löwdin's method, and our own script averages over energy, so counts and shares are approximate.", "A shell's centre is the mean energy of the middle 80% of its filled states, over all its element's atoms, and its marks are the means around their 10% and 90% points. Its count includes its share of the bonds, so a formally empty shell has one too.", "Energies are from the Fermi level, and states are counted down to −12 eV, or −17 for Sc 3d, Cr 3d and C 2p. A shell may have gaps between its marks, so its centre is a mean and needn't be a level. Weight in a distant band can pull a mark far out, and the centre too.", "Densities of states are of both spins, and are converged to about 5%, except beside narrow peaks and in dips. Those at the Fermi level are averaged over about 0.1 eV, so beside a steep edge they take in its tail.", "The rest of the states lies in shells that aren't named, such as most elements' outer s, or in no orbital, as between the atoms. Most metals' empty p shells aren't projected on, so their neighbours' counts and shares take in part of that weight.", "The d shell of Sc is wide enough to take in part of the neighbours' states, so its weight in the filled states and at the Fermi level can be too high.", "The remaining notes are on the crystal's structure and ground state.", "r²SCAN puts the magnetic metals Cr, Fe and Co too low in energy beside many of their compounds, so one that has been made can seem unstable, most of all where that element is among its competing phases.", "r²SCAN can give a metal moments that are too large, or that the real one lacks, and can choose the wrong order."], "caution": "The crystal's structure or ground state is in some doubt; see the notes after the results.", "values": {"filled_shells": {"Sc 3d": {"electrons_per_atom": 1.9, "centre_eV": -2.51, "lower_mark_eV": -7.0, "upper_mark_eV": -0.5}, "Cr 3d": {"electrons_per_atom": 5.1, "centre_eV": -2.57, "lower_mark_eV": -6.1, "upper_mark_eV": -0.5}, "Fe 3d": {"electrons_per_atom": 6.7, "centre_eV": -2.62, "lower_mark_eV": -4.1, "upper_mark_eV": -0.8}, "C 2p": {"electrons_per_atom": 3.2, "centre_eV": -4.42, "lower_mark_eV": -5.9, "upper_mark_eV": -2.5}}, "states_at_the_fermi_level_per_eV_per_atom": 0.63, "mean_states_per_eV_per_atom_in_ranges_from_the_fermi_level": {"−1.5 to 0 eV": 0.84, "−0.3 to 0 eV": 0.67, "0 to 0.3 eV": 0.65, "0 to 1.5 eV": 0.83}, "shares_at_the_fermi_level_percent": {"Cr 3d": 53, "Fe 3d": 28, "Sc 3d": 8, "C 2p": 3, "the rest": 7}, "states_at_the_fermi_level_per_eV_per_atom_of_its_element": {"Sc 3d": 0.31, "Cr 3d": 1.0, "Fe 3d": 0.71, "C 2p": 0.08}}, "structure": {"cell": {"a": 8.767, "b": 5.075, "c": 13.01, "beta": 103.57}, "sites": [["Sc", "8f", 0.0393, 0.0814, 0.8788], ["Cr", "8f", 0.1092, 0.4037, 0.0777], ["Cr", "8f", 0.2296, 0.4219, 0.4222], ["Fe", "4e", 0, 0.4165, 0.25], ["Fe", "8f", 0.2489, 0.1618, 0.2504], ["C", "4c", 0.25, 0.25, 0], ["C", "8f", 0.0871, 0.2605, 0.5002]], "relaxed_in": "r²SCAN", "starting_structure": "a calculated one from the Open Quantum Materials Database"}, "ground_state": {"method": "r²SCAN", "program": "our DFT code", "energy_above_hull_meV_per_atom": 109, "magnetic_order": "antiferromagnetic", "kind_of_order_is_decided_in_this_method": false}, "notes_on_the_results": {"notes": ["Within 1.5 eV of the Fermi level the density of states, per eV and atom and averaged over about 0.1 eV, is highest (1.11) at −1.20 eV. Within 1.5 eV of the Fermi level it is lowest (0.59) at +0.10 eV.", "The remaining notes are on the crystal's structure and ground state.", "The magnetic order is undecided, since the lowest states are too close to rank with confidence.", "In its magnetic order, a distortion shifts atoms by up to 0.02 Å, which is averaged out in the structure that is given."]}, "run_times": {"this_property": ["Our DFT code, r²SCAN single point with density of states (24 atoms, 8×8×8 k-mesh, 15×15×15 k-mesh for the density of states, spin-polarised): 55 min on 16 vCPUs (AMD EPYC)."]}}